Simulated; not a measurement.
{"formula": "AgF3", "space_group": "Pnma", "property": "relaxed structure and formation energy", "method": {"name": "r²SCAN", "program": "dft", "known_error": "On oxides and halides in our tests, it missed measured formation enthalpies by 0.07 eV per atom and volumes by 1% on average. Its competing phases and elements may have used any of our builds. Put on one zero, their energies agreed within 0.13 meV per atom in nine of ten, but about one magnetic run in fifty ended in another state."}, "notes": ["A learned potential took the relaxation's first steps, and DFT finished it. No distortion of lower symmetry was looked for, except any that an order of spins or orbitals brings, so the crystal may be unstable against one.", "The hull is built from a list of measured and predicted phases of these elements, in the same method. Most of those were relaxed by a learned potential and then loosely by DFT, which in a few left the potential's cell as it was.", "In our tests the cohesive energies of 22 transition metals missed by 0.4 eV per atom on average, and a compound carries its elements' errors in proportion.", "A label such as F1 counts that element's sites, in the structure's order.", "The formation energy is relative to fcc Ag and F₂ molecules.", "r²SCAN can choose the wrong magnetic order, or give one to a crystal that really has none."], "caution": "Some of these results are doubtful; see the notes after them.", "values": {"formation_energy_eV_per_atom": -1.165, "energy_above_hull_meV_per_atom": 0, "cohesive_energy_eV_per_atom": 2.54, "band_gap_eV": 0.61, "gap_is_direct": false, "least_direct_gap_eV": 0.8, "density_g_per_cm3": 4.41, "volume_Å3_per_atom": 15.52, "magnetic_order": "antiferromagnetic", "kind_of_order_is_decided_in_this_method": true, "net_moment_μB_per_formula_unit": 0.0, "dimensions_of_bonding": 3, "is_polar": false, "nearest_neighbours_Å": {"Ag–F": 2.04}, "neighbours": {"Ag": "6 F at 2.04 Å [AgF₆ octahedron]", "F1": "2 Ag at 2.04 Å (152° apart)", "F2": "2 Ag at 2.04 Å (152° apart)"}, "shortest_distances_of_other_pairs_Å": {"Ag–Ag": 3.96}, "lowest_mixture_of_other_formulas": [{"formula": "Ag3F8", "space_group": "P2_1/c", "share_of_atoms": 0.917, "formation_energy_eV_per_atom": -1.223, "structure_is_from": "the Materials Project"}, {"formula": "F2", "space_group": "C2/c", "share_of_atoms": 0.083, "formation_energy_eV_per_atom": -0.048, "structure_is_from": "the Materials Project"}], "energy_above_that_mixture_meV_per_atom": -39}, "structure": {"cell": {"a": 5.692, "b": 7.921, "c": 5.509}, "sites": [["Ag", "4a", 0, 0, 0], ["F", "4c", 0.0149, 0.25, 0.0894], ["F", "8d", 0.2076, 0.0446, 0.7047]], "relaxed_in": "r²SCAN", "before_relaxation": {"source": "a calculated one from the Alexandria database", "space_group": "Pnma", "cell": {"a": 5.797, "b": 8.128, "c": 5.648}, "sites": [["Ag", "4a", 0, 0, 0], ["F", "4c", 0.0109, 0.25, 0.0766], ["F", "8d", 0.2099, 0.0388, 0.7078]]}}, "notes_on_the_results": {"notes": ["Through its 6 F, Ag shares corners with 6 Ag (Ag–F–Ag 152°).", "Another structure of this formula, one from our own calculations in space group R-3c, lies 3 meV per atom above the crystal, which counts as a tie, and its volume is about 6% larger.", "The band gap is indirect, from the zone-boundary point k = (0, 0.5, 0.5) to a point near k = (0, 0.27, 0). The least direct gap lies at the zone-boundary point k = (0, 0.5, 0.5). Here k is in the reciprocal axes of the conventional cell.", "Without a U, the gap in r²SCAN of a compound with moments on an open d shell can be several times too narrow."]}, "run_times": {"relaxation_and_ground_state": ["The learned potential PET-MAD, first guess at the structure, which DFT may not use (16 atoms): 18 s on 4 vCPUs (AMD EPYC).", "r²SCAN single point, 10 runs (16 atoms): from 11 s (100 k-points, light settings) to 21 s (108 k-points, spin-polarised, light settings) on 4 vCPUs (AMD EPYC), summing to 2.5 min.", "r²SCAN single point, 23 runs: from 7 s (16 atoms, 96 k-points, spin-polarised, light settings) to 27 s (32 atoms, 4×4×4 k-mesh, spin-polarised, light settings) on 16 vCPUs (AMD EPYC), summing to 5.6 min.", "r²SCAN relaxation, 5 runs (16 atoms, 7 steps): from 17 s (150 k-points) to 36 s (150 k-points, spin-polarised) on 16 vCPUs (AMD EPYC), summing to 2.0 min.", "r²SCAN single point (16 atoms, 96 k-points, spin-polarised, light settings): 65 s on 16 vCPUs (AMD EPYC).", "r²SCAN single point with band energies, 4 runs (16 atoms, 150 k-points, spin-polarised): from 17 s (bands at 10 k-points) to 26 s (bands at 121 k-points) on 16 vCPUs (AMD EPYC), summing to 89 s.", "Together these used 2.9 vCPU-hours."]}}